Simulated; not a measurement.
{"formula": "GaGeSbSe", "space_group": "P3m1", "property": "one free layer's structure and bands, and the energy to peel it off the crystal", "method": {"name": "r²SCAN+rVV10, with HSE06 for the gap that is marked so", "program": "dft", "known_error": "In our tests its exfoliation energies lay within the wide scatter of measurements for three crystals and 35% under the one measurement for a fourth, the gaps of 11 monolayers were on average a fifth narrower than tunnelling spectra give on a substrate (which itself narrows them), and the ionisation energies of three dichalcogenides were within 0.15 eV of the usual values on a substrate, so that with the narrow gaps their affinities came out 0.4 to 0.6 eV too large, while wide-gap BN's ionisation energy was 1.5 eV too small. Those tests were all without HSE06."}, "notes": ["The layer is polar, so its ionisation energies and affinities are for its lower face and then its upper one, by the heights in its structure.", "The layer's other figures leave out spin–orbit coupling.", "The layer was relaxed with about 14 Å of vacuum between its images, keeping its symmetry, and wasn't tested for distortions or unstable vibrations. Its cell is converged to about 0.3% by its stress, with any steps made between relaxations in fixed cells.", "The space group and the ground state are the bulk crystal's, as are the sizes of the errors in the later notes, though their warnings about the method hold for the layer too."], "caution": "Some of these results are doubtful; see the notes after them.", "structure": {"free_layer": {"layer_group_in_its_standard_setting": "p3m1", "cell": {"a": 3.935, "b": 3.935, "gamma": 120.0}, "columns": ["element", "x", "y", "height_Å"], "atoms": [["Ga", 0.0, 0.0, -1.317], ["Ge", 0.0, 0.0, 1.096], ["Sb", 0.6667, 0.3333, 2.376], ["Se", 0.3333, 0.6667, -2.376]], "relaxed_in": "r²SCAN+rVV10"}, "bulk_crystal": {"cell": {"a": 3.956, "c": 8.052}, "sites": [["Ga", "1a", 0, 0, 0], ["Ge", "1a", 0, 0, 0.3001], ["Sb", "1b", "1/3", "2/3", 0.4577], ["Se", "1c", "2/3", "1/3", 0.8701]], "relaxed_in": "r²SCAN+rVV10", "starting_structure": "a calculated one from the Alexandria database"}}, "values": {"exfoliation_energy_meV_per_Å2": 15.5, "exfoliation_energy_meV_per_atom": 52, "exfoliation_energy_from_a_better_stacking_meV_per_Å2": 16.0, "layer_band_gap_eV": 1.02, "layer_gap_is_direct": true, "layer_valence_top_at": "Γ", "layer_conduction_bottom_at": "Γ", "layer_band_gap_hse06_eV": 1.29, "layer_band_gap_with_spin_orbit_eV": 0.84, "layer_ionisation_energy_eV": [5.05, 4.98], "layer_electron_affinity_eV": [4.03, 3.96], "layer_step_in_vacuum_level_eV": 0.07, "layer_magnetic_order": "none", "layer_thickness_between_outermost_nuclei_Å": 4.75, "layer_strain_when_freed_percent": -0.5, "layer_spacing_in_the_crystal_Å": 8.05, "shortest_contact_between_layers_Å": 4.03}, "ground_state": {"method": "r²SCAN+rVV10", "program": "dft", "energy_above_hull_meV_per_atom": 73, "magnetic_order": "none"}, "notes_on_the_results": {"notes": ["By an estimate from runs of rigid layers, the crystal would gain 0.6 meV/Å² by sliding its layers to another stacking.", "Where the edges lie is less sure than the gap, since other valleys may come close.", "In HSE06, by the DFT code, at the same positions and without spin–orbit coupling or a dipole correction, the layer's gap is 1.29 eV, direct or nearly so. The crystal's gap in HSE06 is 0.69 eV.", "In the DFT code's r²SCAN+rVV10, with no dipole correction, the layer's gap is 0.84 eV with spin–orbit coupling and 1.02 eV without.", "The shortest contact between the crystal's layers is Sb–Se, which may be partly a chemical bond, unlike those in the van der Waals crystals of our tests.", "The remaining notes are on the crystal's structure and ground state.", "In r²SCAN+rVV10, a gap as narrow as this crystal's is often half the real one, or less."]}, "run_times": {"this_property": ["r²SCAN+rVV10 single point, 7 runs (4 atoms): from 7 s (64 k-points, cell with vacuum) to 24 s (320 k-points) on 4 vCPUs (AMD EPYC), summing to 82 s.", "r²SCAN+rVV10 relaxation in a fixed cell, 3 runs (4 atoms, 64 k-points, cell with vacuum, 4 steps): 12 to 13 s each on 4 vCPUs (AMD EPYC), summing to 37 s.", "r²SCAN+rVV10 single point with band energies, 4 runs (4 atoms, 36 k-points, cell with vacuum): from 10 s (bands at 10 k-points) to 19 s (bands at 55 k-points) on 4 vCPUs (AMD EPYC), summing to 54 s.", "HSE06 single point with band energies, 2 runs (4 atoms): 26 s (196 k-points, bands at 5 k-points) and 28 s (98 k-points, bands at 2 k-points, cell with vacuum) on 16 vCPUs (AMD EPYC).", "r²SCAN+rVV10+SOC single point with band energies (4 atoms, 36 k-points, bands at 8 k-points, cell with vacuum): 15 s on 4 vCPUs (AMD EPYC).", "r²SCAN+rVV10+SOC single point with band energies (4 atoms, 36 k-points, with a search for the band edges over many further k-points, cell with vacuum): 6 s on 16 vCPUs (AMD EPYC).", "Together these used 29 vCPU-minutes."]}}